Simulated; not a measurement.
{"formula": "Ga2SbAs", "space_group": "P-4m2", "property": "vacancy", "of": {"defect": "Sb vacancy", "charge": 0}, "method": {"name": "r²SCAN+rVV10 supercell, relaxed in a fixed cell", "program": "dft", "known_error": "In 25 pure metals the vacancy's energy was 0.3 eV from the measured one on average and up to 1.1 eV off, and five vacancies other than O's in compounds with a gap were 0.2 to 1.1 eV too low; no alloy or metallic compound was checked, and of magnetic compounds only two oxides, whose O vacancies were 0.3 and 0.9 eV too high."}, "notes": ["It is in a supercell of 64 atoms that repeats every 11.8 Å.", "In the compound the chemical potential of Sb is at most its element's, and wherever it is lower, the vacancy costs less by as much.", "This functional tends to spread holes that may really be localised, with a distortion and a deep level, and no starting structure was made to localise one.", "Only the neutral defect was calculated, though in a crystal with a gap a charged one may cost less.", "The values leave out spin–orbit coupling.", "The remaining notes are on the crystal's structure and ground state.", "The ground state's two gaps alone don't show whether spin–orbit coupling has inverted the bands.", "With spin–orbit coupling a gap in r²SCAN+rVV10 is usually too narrow, unless the bands are inverted, so it needn't be nearer the real one than the gap without."], "caution": "The crystal's structure or ground state is in some doubt; see the notes after the results.", "values": {"formation_energy_with_its_atom_put_in_its_element_eV": 2.64, "the_same_with_no_atom_moved_eV": 3.47, "element_as": "rhombohedral Sb (space group R-3m)", "change_of_net_moment_muB": null}, "structure": {"cell": {"a": 4.157, "c": 5.88}, "sites": [["Ga", "2g", 0, 0.5, 0.2672], ["Sb", "1a", 0, 0, 0], ["As", "1c", 0.5, 0.5, 0.5]], "relaxed_in": "r²SCAN+rVV10", "starting_structure": "an ordered model of a disordered alloy, made by putting other elements into a structure from the Materials Project or the Crystallography Open Database and relaxing it with the learned potential PET-OMat"}, "ground_state": {"method": "r²SCAN+rVV10", "program": "dft", "energy_above_hull_meV_per_atom": 35, "magnetic_order": "none"}, "notes_on_the_results": {"notes": ["Relaxing moves the nearest atoms: 4 Ga by 0.48 Å inwards on average. The distances that shorten by 0.4 Å or more, to under 3.6 Å, are 2 Ga–Ga from 4.16 to 2.80 Å.", "It has no moment in this cell, where both spins share an odd number of electrons equally, though a lone vacancy would have at least one unpaired. The crystal's gap in r²SCAN+rVV10 is 0.30 eV, and the vacancy leaves 1.0 holes in the valence band or near it. Its filled levels lie in the valence band or near it, so any electrons that it frees lie that low, which doesn't rule out a deep donor. Electrons or holes crowd the band of so small a cell, and an estimate of that, 0.17 eV, has been taken off the energy. Even so, the vacancy's energy can lie 0.5 eV from a lone one's.", "A learned potential (PET-OMat) gave DFT its first guess, and found no other low minimum by pushing the atoms around this vacancy. From the undistorted crystal, DFT reached the same energy.", "The remaining notes are on the crystal's structure and ground state.", "In r²SCAN+rVV10, a gap as narrow as this crystal's is often half the real one, or less."]}, "run_times": {"this_property": ["The learned potential PET-OMat, relaxations of a supercell with a vacancy (63 atoms, 1 defect position): 40 s on 16 vCPUs (AMD EPYC).", "r²SCAN+rVV10 relaxation in a fixed cell, 3 runs (2×2×2 k-mesh): from 24 s (64 atoms, 5 steps) to 54 s (63 atoms, 9 steps) on 16 vCPUs (AMD EPYC), summing to 2.0 min.", "r²SCAN+rVV10 single point, 6 runs (63 atoms): from 23 s (2×2×2 k-mesh) to 71 s (45 k-points) on 16 vCPUs (AMD EPYC), summing to 4.3 min.", "r²SCAN+rVV10 single point, 2 runs (4 atoms): 6 s (128 k-points) and 10 s (720 k-points) on 4 vCPUs (AMD EPYC).", "Together these used 1.9 vCPU-hours.", "Its runs, timed or not, include those on the perfect crystal, but not any shared ones behind its element's energy."]}}